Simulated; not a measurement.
{"formula": "ErGa2", "space_group": "P6/mmm", "property": "electric field gradients and quadrupole couplings", "method": {"name": "r²SCAN", "program": "our DFT code", "known_error": "In our tests on 74 crystals, 83 quadrupole couplings of various elements lay typically 10% from the measured ones, and within 25% four times in five, though small ones can be far off."}, "notes": ["The gradients are for atoms at rest. Vzz is the tensor's principal value of largest size. A coupling is the size of eQVzz/h, for the isotope's tabulated quadrupole moment Q (Stone, IAEA, INDC(NDS)-0833, 2021).", "In our tests on five metals of lanthanides with 4f in the core, each relaxed in both codes, our DFT code's and VASP's gradients at atoms other than the lanthanide and Pt differed by up to a quarter, and small ones and their asymmetries by more.", "Any hyperfine field from the 4f moments of Er is left out.", "The remaining notes are on the crystal's structure and ground state.", "Er is calculated as trivalent, with its 4f electrons held in the core, so their moment and levels are left out. Its PAW file is pslibrary's, regenerated with an added f projector that was set by agreement with VASP."], "caution": "Some of these results are doubtful; see the notes after them.", "structure": {"cell": {"a": 4.152, "c": 4.053}, "sites": [["Er", "1a", 0, 0, 0], ["Ga", "2d", "1/3", "2/3", 0.5]], "relaxed_in": "r²SCAN", "starting_structure": "a measured one from the Crystallography Open Database"}, "values": {"sites": {"Er": {"Vzz_1e21_V_per_m2": null}, "Ga": {"Vzz_1e21_V_per_m2": 0.6, "asymmetry": 0.0, "Vzz_axis": "along c", "isotope": "69Ga", "quadrupole_coupling_size_MHz": 2.49, "highest_NQR_line_MHz": 1.24}}}, "ground_state": {"method": "r²SCAN", "program": "our DFT code", "energy_above_hull_meV_per_atom": 0, "magnetic_order_without_4f_moments": "none"}, "notes_on_the_results": {"notes": ["In 10²¹ V/m², Vzz comes out as +2.21 (asymmetry 0.00) at Er. That isn't given as a value, since the 4f electrons are frozen as a round shell, which leaves out their own gradient.", "At Ga, a coarser mesh of k-points changes the gradient by 10%.", "By Löwdin's projections, Ga's p orbital along the axis of Vzz holds 0.88 electrons, and the two across it 0.78 each on average. These counts move charge from anions to cations, so they compare only between sites with like neighbours, and to about 0.03 electron. In our tests an imbalance of under 0.2 electron followed the gradient poorly.", "The remaining notes are on the crystal's structure and ground state.", "Learned potentials relaxed some other structures of this formula and put them higher, and DFT didn't calculate them, so one may still be lower."]}, "run_times": {"this_property": ["Our DFT code, r²SCAN single point with electric field gradients (3 atoms, 20,412 k-points): 10 s on 16 vCPUs (AMD EPYC).", "Our DFT code, r²SCAN single point with electric field gradients (3 atoms, 20×20×20 k-mesh): 16 s on 4 vCPUs (AMD EPYC).", "Our DFT code, r²SCAN single point (3 atoms, 16×16×16 k-mesh): 11 s on 4 vCPUs (AMD EPYC).", "Together these used 4.5 vCPU-minutes."]}}